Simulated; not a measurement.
{"series": "Sn in the voids of amorphous W–N", "what_changes": "the share of N", "about": "These values are gathered from the members' own records, and the series may have further members that aren't given here. A pair of members is compared in the methods that have both. The methods disagree on it if two put it in opposite orders, each by more than any stated margin, and it's otherwise too close to tell if one is within that margin. Signs are counted likewise. A percentage is null where the mean size is within the margin. Agreement between methods doesn't show that they're right.", "quantities": [{"quantity": "the mean solution energy of an extra atom that was put into a void, against its element, in eV", "methods_and_checks": ["Plane-wave PAW DFT, on paths that a learned potential proposed, in cells of 100 to 120 atoms that learned potentials quenched. The other methods are single points on them, and PBEsol's and RPBE's are scaled to their own volumes. This missed its check. It rests on three loose measurements of Cu's activation energy, with a mark of 25% on average. The last probably includes the energy of solution, and our mean top over the element is 58% under it. We found no value that we could use for amorphous Ta–N, Ta–Si–N, Ti–Si–N, W–N or a carbide. In 32 scored cases in metallic glasses the same barrier was on average 53% off, and too low in all. So these single hops' barriers and rates shouldn't be taken for those of long-range diffusion. No solution energy was checked. Sites differ, so in nitrides and carbides a case's mean solution energy has a standard error of about 0.24 eV (34% of its typical size), and its mean barrier one of 0.23 eV (18%). In other hosts those are 0.16 eV (26%) and 0.18 eV (16%)."], "members": [{"member": "amorphous W₄N", "note": "In 3 of 6 places it took a host atom's site.", "r²SCAN": 1.8, "PBEsol": 1.57, "RPBE": 1.82}, {"member": "amorphous W₂N", "note": "In 1 of 6 places it took a host atom's site. Its record has doubts on 4 of 6 places.", "PBEsol": 0.88, "RPBE": 1.24}, {"member": "amorphous WN", "note": "In 2 of 6 places it took a host atom's site. Its record has doubts on 2 of 6 places.", "r²SCAN": 1.91, "PBEsol": 1.57, "RPBE": 2.06}]}, {"quantity": "the mean barrier of the lowest single hop that was found from where it came to rest, in eV", "methods_and_checks": ["Plane-wave PAW DFT, on paths that a learned potential proposed, in cells of 100 to 120 atoms that learned potentials quenched. The other methods are single points on them, and PBEsol's and RPBE's are scaled to their own volumes. This missed its check. It rests on three loose measurements of Cu's activation energy, with a mark of 25% on average. The last probably includes the energy of solution, and our mean top over the element is 58% under it. We found no value that we could use for amorphous Ta–N, Ta–Si–N, Ti–Si–N, W–N or a carbide. In 32 scored cases in metallic glasses the same barrier was on average 53% off, and too low in all. So these single hops' barriers and rates shouldn't be taken for those of long-range diffusion. No solution energy was checked. Sites differ, so in nitrides and carbides a case's mean solution energy has a standard error of about 0.24 eV (34% of its typical size), and its mean barrier one of 0.23 eV (18%). In other hosts those are 0.16 eV (26%) and 0.18 eV (16%)."], "members": [{"member": "amorphous W₄N", "note": "In 3 of 6 places it took a host atom's site.", "r²SCAN": 2.19, "PBEsol": 2.24, "RPBE": 2.05}, {"member": "amorphous W₂N", "note": "In 1 of 6 places it took a host atom's site. Its record has doubts on 4 of 6 places.", "r²SCAN": 3.02, "PBEsol": 2.86, "RPBE": 2.79}, {"member": "amorphous WN", "note": "In 2 of 6 places it took a host atom's site. Its record has doubts on 2 of 6 places.", "r²SCAN": 1.66, "PBEsol": 1.57, "RPBE": 1.49}], "agreement": {"margin": 0.05, "all methods": {"on_each_member's_sign": {"agree": 3, "disagree": 0}, "on_each_pair's_order": {"agree": 3, "disagree": 0}}, "PBEsol against r²SCAN": {"on_each_member's_sign": {"agree": 3, "disagree": 0}, "on_each_pair's_order": {"agree": 3, "disagree": 0}, "mean_difference": -0.0667, "mean_absolute_difference_as_percent_of_the_mean_size": 4.4, "mean_absolute_difference_in_changes_between_members_as_percent_of_their_mean_size": 15.4}, "RPBE against r²SCAN": {"on_each_member's_sign": {"agree": 3, "disagree": 0}, "on_each_pair's_order": {"agree": 3, "disagree": 0}, "mean_difference": -0.18, "mean_absolute_difference_as_percent_of_the_mean_size": 7.9, "mean_absolute_difference_in_changes_between_members_as_percent_of_their_mean_size": 6.6}}}, {"quantity": "the mean energy at that hop's top, against the guest's element, in eV", "methods_and_checks": ["Plane-wave PAW DFT, on paths that a learned potential proposed, in cells of 100 to 120 atoms that learned potentials quenched. The other methods are single points on them, and PBEsol's and RPBE's are scaled to their own volumes. This missed its check. It rests on three loose measurements of Cu's activation energy, with a mark of 25% on average. The last probably includes the energy of solution, and our mean top over the element is 58% under it. We found no value that we could use for amorphous Ta–N, Ta–Si–N, Ti–Si–N, W–N or a carbide. In 32 scored cases in metallic glasses the same barrier was on average 53% off, and too low in all. So these single hops' barriers and rates shouldn't be taken for those of long-range diffusion. No solution energy was checked. Sites differ, so in nitrides and carbides a case's mean solution energy has a standard error of about 0.24 eV (34% of its typical size), and its mean barrier one of 0.23 eV (18%). In other hosts those are 0.16 eV (26%) and 0.18 eV (16%)."], "members": [{"member": "amorphous W₄N", "note": "In 3 of 6 places it took a host atom's site.", "r²SCAN": 3.99, "PBEsol": 3.81, "RPBE": 3.87}, {"member": "amorphous W₂N", "note": "In 1 of 6 places it took a host atom's site. Its record has doubts on 4 of 6 places.", "r²SCAN": 4.19, "PBEsol": 3.74, "RPBE": 4.03}, {"member": "amorphous WN", "note": "In 2 of 6 places it took a host atom's site. Its record has doubts on 2 of 6 places.", "r²SCAN": 3.58, "PBEsol": 3.14, "RPBE": 3.55}], "agreement": {"margin": 0.05, "all methods": {"on_each_member's_sign": {"agree": 3, "disagree": 0}, "on_each_pair's_order": {"agree": 2, "disagree": 1}}, "PBEsol against r²SCAN": {"on_each_member's_sign": {"agree": 3, "disagree": 0}, "on_each_pair's_order": {"agree": 2, "disagree": 1}, "mean_difference": -0.357, "mean_absolute_difference_as_percent_of_the_mean_size": 9.1, "mean_absolute_difference_in_changes_between_members_as_percent_of_their_mean_size": 44.3}, "RPBE against r²SCAN": {"on_each_member's_sign": {"agree": 3, "disagree": 0}, "on_each_pair's_order": {"agree": 3, "disagree": 0}, "mean_difference": -0.103, "mean_absolute_difference_as_percent_of_the_mean_size": 2.6, "mean_absolute_difference_in_changes_between_members_as_percent_of_their_mean_size": 21.3}}}]}